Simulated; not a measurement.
{"formula": "KNaThF6", "space_group": "P-3", "property": "Seebeck coefficient against doping and temperature", "of": {"carriers": "holes"}, "method": {"name": "Boltzmann equation at a constant relaxation time, on r²SCAN's bands with spin–orbit coupling", "program": "The DFT code and BoltzTraP2 26.3.1", "known_error": "In our only tests with gaps over 1 eV in r²SCAN, on three oxides and TiCoSb, whose gaps reach 2.2 eV, it fell short of all 14 measured coefficients, typically by a third."}, "notes": ["BoltzTraP2 interpolated the bands from 33 k-points that symmetry leaves distinct, and misses further points near the edges by about 1 meV.", "Each mass is that of one parabolic band with as many holes and the same conductivity or Seebeck coefficient.", "The values without an axis are for grains of all orientations side by side.", "While one sign of carrier conducts, the coefficient depends on how the relaxation time changes with energy, and not on its length. The second set of values has scattering in proportion to the density of states, which in doped crystals missed measurements by more, nearly always falling short, and sometimes had the wrong sign.", "Doping only moves the Fermi level in the static crystal's bands, which is crude at 10²¹ per cm³. Phonon drag and polarons are left out, and whether the crystal can be so doped or so heated isn't calculated.", "The remaining notes are on the crystal's structure and ground state.", "The gap of a halide in r²SCAN is typically 25 to 35% too narrow, by our tests.", "With spin–orbit coupling a gap in r²SCAN is usually too narrow, so it needn't be nearer the real one than the gap without."], "caution": "Some of these results are doubtful; see the notes after them.", "values": {"net_doping_per_cm3": [1e+18, 1e+19, 1e+20, 1e+21], "seebeck_coefficient_microvolt_per_K": {"300 K": [830, 632, 434, 235], "600 K": [861, 662, 464, 263], "900 K": [880, 681, 483, 283]}, "seebeck_coefficient_with_scattering_by_density_of_states_microvolt_per_K": {"300 K": [832, 634, 436, 244], "600 K": [867, 669, 470, 270], "900 K": [884, 686, 487, 287]}, "seebeck_coefficient_by_axis_microvolt_per_K": {"a": {"300 K": [830, 632, 434, 236], "600 K": [870, 671, 473, 273], "900 K": [891, 693, 495, 295]}, "c": {"300 K": [831, 632, 434, 234], "600 K": [847, 648, 450, 248], "900 K": [859, 661, 462, 261]}}, "conductivity_over_relaxation_time_1e18_per_ohm_m_s": {"300 K": [0.001, 0.01, 0.1, 0.97], "600 K": [0.00076, 0.0076, 0.076, 0.74], "900 K": [0.00061, 0.0061, 0.061, 0.59]}, "conductivity_over_relaxation_time_by_axis_1e18_per_ohm_m_s": {"a": {"300 K": [0.00089, 0.0089, 0.089, 0.84], "600 K": [0.0007, 0.007, 0.069, 0.68], "900 K": [0.00058, 0.0058, 0.058, 0.57]}, "c": {"300 K": [0.0013, 0.013, 0.13, 1.2], "600 K": [0.0009, 0.009, 0.09, 0.87], "900 K": [0.00066, 0.0066, 0.066, 0.63]}}, "fermi_level_below_the_valence_band_top_eV": {"300 K": [-0.2, -0.14, -0.08, -0.02], "600 K": [-0.44, -0.32, -0.2, -0.08], "900 K": [-0.69, -0.51, -0.33, -0.15]}, "conductivity_mass_in_electron_masses": {"300 K": [28, 28, 28, 29], "600 K": [37, 37, 37, 38], "900 K": [46, 46, 47, 48]}, "seebeck_mass_in_electron_masses": {"300 K": [14, 14, 14, 13], "600 K": [8.6, 8.6, 8.5, 8.1], "900 K": [6.6, 6.6, 6.6, 6.4]}, "highest_power_factor_over_relaxation_time_1e10_W_per_m_K2_s": {"300 K": 5.4, "600 K": 5.1, "900 K": 4.7}, "doping_at_that_power_factor_per_cm3": {"300 K": 1e+21, "600 K": 1e+21, "900 K": 1e+21}, "seebeck_coefficient_at_that_power_factor_microvolt_per_K": {"300 K": 235, "600 K": 263, "900 K": 283}, "gap_of_these_bands_eV": 7.34}, "structure": {"cell": {"a": 6.288, "c": 7.864}, "sites": [["K", "2d", "1/3", "2/3", 0.1096], ["Na", "2c", 0, 0, 0.2657], ["Th", "2d", "1/3", "2/3", 0.6234], ["F", "6g", 0.0774, 0.3875, 0.4011], ["F", "6g", 0.1052, 0.381, 0.8247]], "relaxed_in": "r²SCAN", "starting_structure": "a measured one from the Crystallography Open Database"}, "ground_state": {"method": "r²SCAN", "program": "dft", "energy_above_hull_meV_per_atom": 0, "magnetic_order": "none"}, "notes_on_the_results": {"notes": ["The holes are so heavy that they may hop rather than move in bands, which the calculation assumes.", "The bands have a gap of 7.34 eV, against a gap of 7.45 eV without spin–orbit coupling. r²SCAN puts empty f bands too low and filled ones too high, so these results would be unreliable if the narrow f bands of Th lay near a band edge, which this calculation doesn't tell.", "Within 0.3 eV of their top, the valence bands have maxima at a point near k = (0.33, 0.33, 0.44) (2 valleys), at L (one valley, 0.05 eV lower), at Γ (one valley, 0.12 eV lower), at L (one valley, 0.17 eV lower) and further off at other points. Here k is in the reciprocal axes of the conventional cell. Valleys with a barrier of under 15 meV between them count as one.", "The highest power factor is sought among the dopings of 10¹⁷ to 10²¹ per cm³ that give the coefficient the carriers' own sign, and leave the Fermi level within 0.5 eV of the gap. At 300, 600 and 900 K it is still rising at one of those limits."]}, "run_times": {"this_property": ["r²SCAN+SOC single point with band energies, 2 runs (18 atoms, 36 k-points): 11 s (bands at 43 k-points) and 15 s (bands at 30 k-points) on 16 vCPUs.", "BoltzTraP2, band interpolation and Boltzmann transport (18 atoms, 34 bands, 33 irreducible k-points): 7 s on 4 vCPUs (AMD EPYC).", "BoltzTraP2, band interpolation and search for valleys (18 atoms, 34 bands, 33 irreducible k-points): 2 s on 4 vCPUs (AMD EPYC).", "Together these used 7.5 vCPU-minutes."]}}